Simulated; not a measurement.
{"formula": "BaEuMgAs2", "space_group": "Cmc2_1", "property": "magnetic ordering temperature, exchange couplings and magnons", "method": {"name": "r²SCAN+U (U = 5.4 eV on Eu) linear response, with a classical Monte Carlo", "program": "The DFT code and UppASD 6.0.2"}, "notes": ["These values belong to the calculated collinear order, which may well not be the real one, and another order would have others.", "The spins are turned slightly, with all the electrons free to relax, and the energy is mapped on E = −Σ J e·e over pairs of unit vectors, so a positive J favours parallel spins.", "The model leaves out anisotropy, which can hold a collinear order against a small gain.", "The Curie–Weiss temperature is much rougher than an ordering temperature, and can have the wrong sign where couplings compete.", "A coupling's neighbours are the number of such pairs that an atom of its first site has, on average.", "The remaining notes are on the crystal's structure and ground state.", "r²SCAN can make the volume of a compound of divalent Eu 5% too small."], "caution": "Some of these results are doubtful; see the notes after them.", "structure": {"cell": {"a": 4.501, "b": 17.629, "c": 7.308}, "sites": [["Ba", "4a", 0, 0.2005, 0], ["Eu", "4a", 0, 0.0288, 0.3019], ["Mg", "4a", 0, 0.407, 0.1425], ["As", "4a", 0, 0.1634, 0.5527], ["As", "4a", 0, 0.4446, 0.5096]], "relaxed_in": "r²SCAN+rVV10", "starting_structure": "a calculated one, made by putting other elements into a structure from the Materials Project or the Crystallography Open Database and relaxing it with the learned potential PET-OMat"}, "values": {"curie_temperature_K": null, "mean_field_temperature_K": null, "curie_weiss_temperature_K": 3.6, "model_keeps_the_order": false, "magnon_bandwidth_meV": null, "mean_spins_with_what_they_induce_μB": {"Eu": 7.0}, "chief_couplings": [{"pair": "Eu–Eu", "distance_Å": 3.79, "neighbours": 2, "J_meV": 2.15}, {"pair": "Eu–Eu", "distance_Å": 4.5, "neighbours": 2, "J_meV": 0.24}, {"pair": "Eu–Eu", "distance_Å": 5.89, "neighbours": 4, "J_meV": -0.93}]}, "ground_state": {"method": "r²SCAN+rVV10", "program": "dft", "energy_above_hull_meV_per_atom": 0, "magnetic_order": "ferromagnetic", "kind_of_order_is_decided_in_this_method": false}, "notes_on_the_results": {"notes": ["Europium's couplings are weak, so they can be sensitive to the PAW data, to the U, and to the orbitals on which that acts, which here are orthogonalised pseudo-atomic ones.", "In this calculation it is an insulator, with a gap of 0.68 eV. That is judged on a k-mesh, between whose points so narrow a gap may close.", "All of one atom's couplings add up to: Eu +0.93 meV. The model fades them out between 7 and 14 Å, and each sum is of the faded ones, though the chief couplings are given whole.", "Cooled in UppASD, the model ends in a spiral or canted state, 3.4 meV per spin below this order. That gain is 87.9% of the cooled state's energy. In that state the Eu–Eu pairs at 4.50 Å that are parallel in this order have a mean cosine of −1.00, and the Eu–Eu pairs at 5.89 Å that are parallel in this order have a mean cosine of −1.00.", "In a classical Monte Carlo (UppASD) the cooled state orders at 15 K, against 30 K in mean field. Since that state isn't the collinear order that was calculated, neither of its temperatures is given as a value. Couplings from small turns may not hold so far from the calculated order, so they suggest only that turning some spins would lower it. In one direction its order has next to no stiffness, since its layers or chains are hardly coupled or since couplings cancel, and a lone layer or chain of such spins never quite orders. So the Monte Carlo's figure is only an estimate: the temperature at which the order spreads across the finite sample that was simulated, or across one of its layers. Whether and where the real crystal orders would depend on its anisotropy and on quantum fluctuations, which are left out.", "The response is on a k-mesh of 135 points, with a smearing of 0.05 eV.", "The remaining notes are on the crystal's structure and ground state.", "The magnetic order is undecided, since the lowest states are too close to rank with confidence.", "r²SCAN puts europium's filled 4f states too high, which often closes a gap, and then makes its magnetic order unreliable. In that functional the crystal's electrons nearly fill whole bands, so the real one may well be a semiconductor.", "r²SCAN+rVV10 can choose the wrong magnetic order in a metal."]}, "run_times": {"this_property": ["r²SCAN+U single point (10 atoms, 48 k-points, spin-polarised, light settings): 36 s on 4 vCPUs (Intel Xeon).", "r²SCAN+U single point with exchange couplings (10 atoms, 135 k-points, spin-polarised): 8.1 min on 16 vCPUs (Intel Xeon).", "UppASD, classical Heisenberg Monte Carlo temperature scan with the model's ground state (2 spins and 76 couplings per cell, supercells of some thousands of spins): 4.2 min on 2 vCPUs (Intel Xeon).", "Together these used 2.3 vCPU-hours."]}}